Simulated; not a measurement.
{"formula": "MgAl2C2", "space_group": "P-3m1", "property": "point defect", "of": {"defect": "Si on Al's site"}, "method": {"name": "r²SCAN supercell at one k-point, searched from several starting structures in PBEsol, corrected for its size, and set against HSE06's band edges", "program": "VASP 6.6.1, with our DFT code for the band edges and the permittivity, and pydefect 0.10.1 for the correction", "known_error": "Twenty donors' levels were 0.15 eV from measured ones on average, but the seven deeper than 0.1 eV were 0.4 off and the worst 1.4; formation energies were 0.5 eV off for Schottky and Frenkel pairs, nearly all in halides, and a like calculation of neutral oxygen vacancies was 0.8 eV off."}, "notes": ["Charges from +1 to −1 were calculated, in a supercell of 90 atoms whose images lie 10.1 Å apart. There, at one mean-value k-point, away from Γ, VASP relaxed twelve defect structures with PBEsol, and then, with r²SCAN, the best at each charge that the defect held. A relaxation stops, often at its first step in the second functional, once it is predicted to gain under 4 meV more in the first or 8 meV in the second, and that gain is counted. One that runs out of steps may have up to 50 meV left. The size correction (after Kumagai and Oba) uses a static permittivity of 15 to 30 by axis.", "Aligned by the mean electrostatic potential, HSE06's valence-band top lies 0.42 eV below r²SCAN's, and its conduction-band bottom 0.04 eV below r²SCAN's, whose gap is 2.12 eV with the supercell's settings. Unless it is said below, a deep level stays put while those edges move, so its depth changes by that edge's shift.", "The remaining notes are on the crystal's structure and ground state.", "The gap in r²SCAN is typically 20 to 30% too narrow, by our tests."], "caution": "Some of these results are doubtful; see the notes after them.", "values": {"host_band_gap_eV": 2.49, "stable_charges": [1, 0], "transition_levels": [{"charges": "+1/0", "above_valence_band_eV": 2.48, "below_conduction_band_eV": 0.01, "kind": "shallow donor"}], "formation_energy_with_fermi_level_at_valence_band_top_eV": {"+1": -0.6, "0": 1.88, "-1": 4.97}, "formation_energy_with_fermi_level_in_mid_gap_eV": 0.65, "growth_for_these_energies": {"favours_the_defect": "most", "chemical_potentials_from_elements_at_0_K_eV": {"Si": -0.6, "Al": -0.47}, "in_equilibrium_with": ["elemental C", "solid SiC from the Materials Project", "solid Mg₂Si from the Materials Project"]}}, "structure": {"cell": {"a": 3.373, "c": 5.785}, "sites": [["Mg", "1a", 0, 0, 0], ["Al", "2d", "1/3", "2/3", 0.3506], ["C", "2d", "1/3", "2/3", 0.7296]], "relaxed_in": "r²SCAN", "starting_structure": "a measured one from the Crystallography Open Database"}, "ground_state": {"method": "r²SCAN", "program": "our DFT code", "energy_above_hull_meV_per_atom": 0, "magnetic_order": "none"}, "notes_on_the_results": {"notes": ["The level (+1/0) is shallow: no deeper state of its electron was found by a search that began in PBEsol, and a hydrogen-like model with a calculated band mass of 0.37 free-electron masses binds it by roughly 0.014 eV. No negative state was found to be stable in the gap (though the crossing (+1/−1) lies only 0.29 eV inside the conduction band).", "At a charge of +1, it has 4 C at 1.90 to 2.03 Å, where Al had 4 C at 2.00 to 2.19 Å.", "At a charge of −1 it or the atoms near it can rearrange, but the best such structure that was found misses being stable by 0.59 eV where it comes nearest: it has 3 C at 1.92 to 1.95 Å, where Al had 4 C at 2.00 to 2.19 Å (of which 1 C is now 3.03 Å away), and lies 0.3 Å off the site.", "With the Fermi level less than 0.60 eV above the valence-band top its energy is below zero, so it would form until it had pushed the Fermi level back.", "Only the nearest neighbours are listed, so longer bonds may be left out. HSE06 often makes so wide a gap too narrow, by a few tenths of an eV or, in the widest, by over 2 eV, so levels may lie further from one edge or both than is given, and one just inside the true gap may be missed. The edges' error also passes into the formation energies of charged states, and of those with a shallow or localised carrier."]}, "run_times": {"this_property": ["Our DFT code, r²SCAN single point (5 atoms, 196 k-points): 5 s on 4 vCPUs (AMD EPYC).", "Our DFT code, HSE06 single point with band energies (5 atoms, 196 k-points, bands at 3 k-points): 16 s on 16 vCPUs (AMD EPYC).", "Our DFT code, r²SCAN single point with band energies (5 atoms, 375 k-points, bands at 4 k-points): 3 s on 4 vCPUs (Intel Xeon 6975P-C).", "Our DFT code, r²SCAN DFPT Γ-point phonons, permittivity and Born charges with their ground state (5 atoms, 196 k-points, further k-points of its own for the field's response): 10 s on 4 vCPUs (AMD EPYC 9R45).", "pydefect, finite-size charge corrections, 12 runs: 1 to 5 s each on 4 vCPUs (AMD EPYC), summing to 36 s.", "Its runs, timed or not, include those on the perfect crystal, and any on an element, but not those behind its hull of competing phases."]}}